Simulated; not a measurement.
{"formula": "TiRhPt2", "space_group": "P4/mmm", "property": "electric field gradients and quadrupole couplings", "method": {"name": "r²SCAN", "program": "dft", "known_error": "These runs use's own PAW data, which differ from the ground state's."}, "notes": ["The gradients are for atoms at rest. Vzz is the tensor's principal value of largest size. A coupling is the size of eQVzz/h, for the isotope's tabulated quadrupole moment Q (Stone, IAEA, INDC(NDS)-0833, 2021).", "Spin–orbit coupling is left out, which can move the gradients at and beside Pt. In our tests it moved some heavy elements' by next to nothing, and Bi's in Bi₂Se₃ by over half.", "We haven't compared a gradient at Pt with measurement, so the known error doesn't cover it."], "caution": "Some of these results are doubtful; see the notes after them.", "structure": {"cell": {"a": 3.857, "c": 3.932}, "sites": [["Ti", "1a", 0, 0, 0], ["Rh", "1c", 0.5, 0.5, 0], ["Pt", "2e", 0, 0.5, 0.5]], "relaxed_in": "r²SCAN", "starting_structure": "a calculated one from the Alexandria database"}, "values": {"sites": {"Ti": {"Vzz_1e21_V_per_m2": 0.14, "asymmetry": 0.0, "isotope": "49Ti", "quadrupole_coupling_size_MHz": 0.841, "highest_NQR_line_MHz": 0.18}, "Rh": {"Vzz_1e21_V_per_m2": -2.91, "asymmetry": 0.0}, "Pt": {"Vzz_1e21_V_per_m2": -6.0, "asymmetry": 0.33, "Vzz_axis": "at right angles to c"}}}, "ground_state": {"method": "r²SCAN", "program": "dft", "energy_above_hull_meV_per_atom": 0, "magnetic_order": "none"}, "notes_on_the_results": {"notes": ["By Löwdin's projections in the DFT code, Pt's d orbitals hold 8.90 electrons, and dxy + dx²−y² − (dxz + dyz)/2 − dz² is +0.03, with z along the axis of Vzz. These counts move charge from anions to cations, so they compare only between sites with like neighbours, and to about 0.03 electron. A positive imbalance makes Vzz more positive, but uneven p orbitals, which aren't counted, often outweigh it.", "The gradient at Pt is what is left of large parts that cancel.", "At Ti and Rh, a coarser mesh of k-points may change the gradient by up to a quarter, or by 0.04 × 10²¹ V/m² where it is small."]}, "run_times": {"this_property": ["r²SCAN single point with electric field gradients (4 atoms, 16,758 k-points): 99 s on 4 vCPUs (Intel Xeon).", "r²SCAN single point with electric field gradients on a coarser k-mesh as a check (4 atoms, 6,656 k-points): 51 s on 4 vCPUs (Intel Xeon).", "r²SCAN single point (4 atoms, 3,456 k-points): 20 s on 4 vCPUs (AMD EPYC).", "Together these used 11 vCPU-minutes."]}}